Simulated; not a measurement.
{"formula": "C9H18AgClN6S3", "space_group": "R3c", "property": "effective masses", "method": {"name": "r²SCAN+rVV10 without spin–orbit coupling or phonons, as the bare bands' conductivity masses, averaged over each edge's carriers at 300 K", "program": "The DFT code and BoltzTraP2 26.3.1"}, "notes": ["A carrier's mass is the harmonic mean over directions.", "The distance to the next band is the least at one k-point, among the states within 0.1 eV of the edge.", "A density-of-states mass gives the effective density of states at 300 K, and can lie under the conductivity mass where a band isn't parabolic.", "Values are capped at 50 mₑ. A heavier mass is only rough, and the interpolation's noise can make it far too light.", "Coordinates of k are in the reciprocal axes of the conventional cell.", "The remaining notes are on the crystal's structure and ground state.", "r²SCAN+rVV10 puts Cu's and Ag's filled d levels too high, so such a compound's gap is typically 0.6 to 1.1 eV too narrow, and can close."], "caution": "Some of these results are doubtful; see the notes after them.", "structure": {"cell": {"a": 14.624, "c": 12.107}, "sites": [["Ag", "6a", 0, 0, 0.002], ["C", "18b", 0.0077, 0.4182, 0.4602], ["C", "18b", 0.0685, 0.5238, 0.6151], ["C", "18b", 0.1115, 0.4085, 0.8848], ["N", "18b", 0.0658, 0.2343, 0.8547], ["N", "18b", 0.1576, 0.3682, 0.965], ["H", "18b", 0.0031, 0.3086, 0.7549], ["H", "18b", 0.0326, 0.2905, 0.254], ["H", "18b", 0.046, 0.1634, 0.8187], ["H", "18b", 0.1377, 0.3488, 0.7294], ["H", "18b", 0.1689, 0.4878, 0.8575], ["H", "18b", 0.1842, 0.4028, 0.0395], ["S", "18b", 0.0399, 0.1879, 0.533], ["Cl", "6a", 0, 0, 0.2678]], "relaxed_in": "r²SCAN+rVV10", "starting_structure": "a measured one from the Crystallography Open Database"}, "values": {"electron_mass_mₑ": 7.4, "electron_masses_by_direction_mₑ": {"in the ab plane": 8.1, "along c": 6.2}, "electron_density_of_states_mass_mₑ": 6.6, "effective_density_of_conduction_states_at_300_K_per_cm3": 4.2e+20, "conduction_bottom_at": "near k = (0.05, 0.95, 0.06)", "distance_to_the_next_conduction_band_eV": 0.0, "hole_mass_mₑ": 1.6, "hole_masses_by_direction_mₑ": {"in the ab plane": "over 50", "along c": 0.53}, "hole_density_of_states_mass_mₑ": 6.2, "effective_density_of_valence_states_at_300_K_per_cm3": 3.9e+20, "valence_top_at": "Γ", "distance_to_the_next_valence_band_eV": 0.19}, "ground_state": {"method": "r²SCAN+rVV10", "program": "dft", "energy_above_hull_meV_per_atom": 130, "magnetic_order": "none"}, "notes_on_the_results": {"notes": ["Holes, whose edge lies at Γ: 180 mₑ in the ab plane and 0.53 along c, with a harmonic mean of 1.57. Their density-of-states mass, with all bands and valleys, is 6.22 mₑ. At the edge's own wavevector, the next band lies 0.28 eV lower. Among the states within 0.1 eV of the edge, that vertical distance falls to about 0.19 eV."], "on_the_method": {"known_error": "We have no test on bands as narrow as its electrons', whose masses depend strongly on the functional, and whose real carriers often hop as small polarons, while in our tests the holes' masses of nine semiconductors were 13% off HSE06's."}}, "run_times": {"this_property": ["r²SCAN+rVV10 single point with band energies, 6 runs (76 atoms, 3×3×3 k-mesh): from 15 s (bands at 1 k-point) to 6.9 min (bands at 320 k-points) on 16 vCPUs (Intel Xeon), summing to 19 min.", "BoltzTraP2, band interpolation and Boltzmann transport (76 atoms, 12 bands, 342 irreducible k-points): 3 s on 4 vCPUs (AMD EPYC).", "Together these used 5.0 vCPU-hours."]}}